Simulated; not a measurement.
{"formula": "CrCl2", "space_group": "Pnnm", "property": "relaxed structure and ground state", "method": {"name": "PBEsol", "program": "dft", "in_general": "The crystal is relaxed with density functional theory in a plane-wave PAW code, using PBEsol, a GGA functional, with spin. DFT starts from a learned potential's guess (PET-MAD or PET-OMat) where that lies near the starting structure, and from the starting structure too where the guess goes far. A few collinear magnetic orders are tried wherever a moment survives, and the relaxation keeps the starting symmetry unless such an order lowers it. All this is at 0 K, for perfectly ordered crystals, without zero-point energy, spin–orbit coupling, a Hubbard U or long-range dispersion forces."}, "caution": "Some of these results are doubtful; see the notes after them.", "values": {"volume_Å3_per_atom": 21.54, "density_g_per_cm3": 3.16, "formation_energy_eV_per_atom": -0.93, "band_gap_eV": 0.81, "least_direct_gap_eV": 0.82, "magnetic_order": "antiferromagnetic", "net_spin_moment_μB_per_formula_unit": 0.0, "largest_atomic_spin_moment_μB": 3.24}, "structure": {"cell": {"a": 5.943, "b": 6.468, "c": 3.361}, "sites": [["Cr", "2a", 0, 0, 0], ["Cl", "4g", 0.2794, 0.3489, 0]], "relaxed_in": "PBEsol", "starting_structure": "a measured one from the Crystallography Open Database", "before_relaxation": {"space_group": "Pnnm", "cell": {"a": 5.957, "b": 6.621, "c": 3.48}, "sites": [["Cr", "2a", 0, 0, 0], ["Cl", "4g", 0.27, 0.359, 0]]}}, "measured": ["Measured at an unlisted temperature: a = 5.957 Å, b = 6.621 Å and c = 3.480 Å (Tracy et al., Acta Crystallographica 14, 927, 1961; COD 2310476). The relaxed volume is 5.9% smaller. In the measured cell, the relaxed fractional coordinates put every atom within 0.09 Å of its measured place."], "notes_on_the_results": {"notes": ["Relaxed CrCl₂: space group Pnnm, 6 atoms in the primitive cell, 21.54 Å³ per atom, 3.16 g/cm³", "Neighbours: Cr has 6 Cl (4 at 2.35 and 2 at 2.80 Å) [CrCl₆ octahedron, uneven bonds]. Cl has 3 Cr (2 at 2.35 and 1 at 2.80 Å, the nearest two 92° apart). The shortest Cr–Cr distance is 3.36 Å.", "Formation energy: −0.930 eV per atom, from bcc Cr (space group Im-3m) and Cl₂ molecules.", "Magnetism: antiferromagnetic, with no net moment. Spins are opposed in all of the Cr–Cr pairs at 3.36 Å and in half at 4.70 Å. The spins form (001) layers 1.7 Å apart, two up and two down. The moments within atomic spheres, whose radii are about 0.4 of each atom's shortest bond and so grow with it, are Cr ±3.23 μB.", "This is the lowest state found from 14 collinear starts. On the structure relaxed from parallel spins, rougher runs with fewer k-points give the states these energies in meV per Cr, by the share of Cr–Cr pairs that are opposed: all at 3.47 Å, half at 4.68 Å, all at 5.99 Å and all at 6.31 Å, −22; this order (all at 3.47 Å, half at 4.68 Å, none at 5.99 Å and none at 6.31 Å), −19.5; all at 3.47 Å, half at 4.68 Å, half at 5.99 Å and half at 6.31 Å, −17.4; all at 3.47 Å, half at 4.68 Å, none at 5.99 Å and half at 6.31 Å, −17.0; parallel, 0. With each relaxed and with the full k-points, this state lies 36 meV per Cr below parallel spins. The order that is lowest in the list ends 0.5 meV per Cr above this one. The list leaves out further states, from −16.9 up.", "This order shifts atoms by up to 0.05 Å, which is averaged out in the structure above.", "Band gap (PBEsol): 0.81 eV, indirect. The least direct gap is 0.82 eV. That is in the zone of the magnetic cell, which is twice as large as the crystal's primitive cell and folds its bands."]}, "run_times": {"this_calculation": ["PBEsol single point, 25 runs (spin-polarised): from 4 s (6 atoms, 60 k-points) to 14 s (12 atoms, 192 k-points) on 4 vCPUs (AMD EPYC), summing to 2.8 min.", "PBEsol single point, 3 runs (spin-polarised): from 8 s (24 atoms, 40 k-points, light settings) to 25 s (24 atoms, 96 k-points) on 16 vCPUs, summing to 47 s.", "PBEsol relaxation, 2 runs (6 atoms, 144 k-points, spin-polarised): 5 s (2 steps) and 12 s (9 steps) on 4 vCPUs (AMD EPYC).", "PBEsol relaxation, 4 runs (spin-polarised): from 7 s (12 atoms, 96 k-points, 7 steps) to 27 s (24 atoms, 48 k-points, 7 steps) on 16 vCPUs, summing to 58 s.", "PBEsol single point with band energies, 2 runs (12 atoms, 192 k-points, spin-polarised): 18 s (bands at 93 k-points) and 20 s (bands at 28 k-points) on 16 vCPUs.", "Together these used 51 vCPU-minutes."]}}